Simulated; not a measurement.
{"formula": "ThNiSn", "space_group": "F-43m", "property": "lattice thermal conductivity", "of": {"temperature_K": 600}, "method": {"name": "the phonons' Boltzmann equation with three-phonon, four-phonon and isotope scattering, and wave-like tunnelling between branches, on forces from r²SCAN", "program": "The DFT code, phono3py 4.13 and FourPhonon 1.3, with our own scripts for the force constants", "known_error": "In our test of r²SCAN near 300 K on 44 crystals that are bonded in three dimensions, it lay typically 13% above single crystals' measured values and 50% above polycrystals', and one in ten was off by a factor of 2."}, "notes": ["The conductivity is a mean over directions, for the perfect lattice as it is at 0 K, whether or not that survives to this temperature.", "The force constants were fitted to the forces in 78 randomly displaced supercells, with Born charges found by perturbation theory with r²SCAN.", "The strongest bonds set the cubic forces' share, which says little of a loosely held atom.", "The carriers' medians are weighted by the heat that each mode carries, and that of the free path needn't be the product of the other two. These medians follow whichever modes still carry the heat, so more scattering can raise them.", "Branches are counted from the lowest at each wavevector.", "The phonons' mesh has 4,913 wavevectors, and a listed mode's share of the heat is that of all its equivalent wavevectors together. The modes nearest Γ also stand for the longer waves that the mesh misses, so their shares, and those of the lowest frequencies, depend on the mesh.", "Tunnelling between branches is in the conductivity, and is left out of the shares of the heat and of the medians.", "Wavevectors q are in the reciprocal axes of the conventional cell.", "The vibrations are calculated without spin–orbit coupling, which can shift them with such heavy atoms.", "The remaining notes are on the crystal's structure and ground state.", "The ground state's two gaps alone don't show whether spin–orbit coupling has inverted the bands.", "In an intermetallic compound, boride, carbide or silicide of a transition metal, the gap in r²SCAN can be too wide as well as too narrow.", "With spin–orbit coupling a gap in r²SCAN is usually too narrow, unless the bands are inverted, so it needn't be nearer the real one than the gap without."], "caution": "The crystal's structure or ground state is in some doubt; see the notes after the results.", "values": {"conductivity_W_per_m_K": 3.1, "isotopically_pure_conductivity_W_per_m_K": 3.2, "conductivity_in_100_nm_grains_W_per_m_K": 2.6, "frequency_below_which_heat_is_carried_in_100_nm_grains_cm-1": {"50%": 69, "90%": 107}, "percent_of_heat_by_the_lowest_three_branches_in_100_nm_grains": 94, "lattice_thermal_diffusivity_mm2_per_s": 1.8, "isochoric_heat_capacity_MJ_per_m3_K": 1.75, "heat_carriers": {"median_free_path_nm": 13, "median_speed_km_per_s": 2.5, "median_lifetime_ps": 5.4, "percent_of_heat_capacity_that_carries_half_the_heat": 2.7}, "frequency_below_which_heat_is_carried_cm-1": {"50%": 61, "90%": 106}, "percent_of_heat_by_frequency_cm-1": {"0 to 20": 5, "20 to 40": 18, "40 to 60": 26, "60 to 80": 20, "80 to 100": 17, "100 to 120": 10, "120 to 140": 3, "over 140": 2}, "percent_of_heat_by_branch": {"1": 20, "2": 30, "3": 45, "4": 1, "5": 1, "6": 1, "7 to 9": 2}, "modes_that_carry_the_most_heat": [{"branch": 3, "at": "q = (3/17, 1/17, 1/17)", "equivalent_wavevectors": 24, "frequency_cm-1": 44, "speed_km_per_s": 4.4, "lifetime_ps": 18, "percent_of_heat": 4.2}, {"branch": 3, "at": "q = (2/17, 0, 0)", "equivalent_wavevectors": 6, "frequency_cm-1": 29, "speed_km_per_s": 4.7, "lifetime_ps": 29, "percent_of_heat": 2.5}, {"branch": 3, "at": "q = (2/17, 2/17, 0)", "equivalent_wavevectors": 12, "frequency_cm-1": 35, "speed_km_per_s": 4.1, "lifetime_ps": 21, "percent_of_heat": 2.3}, {"branch": 2, "at": "q = (5/17, 3/17, 1/17)", "equivalent_wavevectors": 48, "frequency_cm-1": 47, "speed_km_per_s": 3.0, "lifetime_ps": 10, "percent_of_heat": 2.0}, {"branch": 2, "at": "q = (3/17, 3/17, 1/17)", "equivalent_wavevectors": 24, "frequency_cm-1": 38, "speed_km_per_s": 2.8, "lifetime_ps": 21, "percent_of_heat": 1.8}, {"branch": 2, "at": "q = (1/17, 1/17, 1/17)", "equivalent_wavevectors": 8, "frequency_cm-1": 14, "speed_km_per_s": 2.7, "lifetime_ps": 43, "percent_of_heat": 1.8}, {"branch": 1, "at": "q = (1/17, 1/17, 1/17)", "equivalent_wavevectors": 8, "frequency_cm-1": 14, "speed_km_per_s": 2.7, "lifetime_ps": 43, "percent_of_heat": 1.8}, {"branch": 3, "at": "q = (1/17, 1/17, 1/17)", "equivalent_wavevectors": 8, "frequency_cm-1": 21, "speed_km_per_s": 4.0, "lifetime_ps": 17, "percent_of_heat": 1.6}], "heat_capacity_weighted_anharmonic_linewidth_percent_of_frequency": 2.9, "cubic_forces_at_classical_thermal_displacements_percent_of_harmonic": 19, "four_phonon_percent_of_heat_carrying_phonons_scattering": 13, "tunnelling_percent_of_conductivity": 4}, "structure": {"cell": {"a": 6.561}, "sites": [["Th", "4a", 0, 0, 0], ["Ni", "4c", 0.25, 0.25, 0.25], ["Sn", "4b", 0.5, 0.5, 0.5]], "relaxed_in": "r²SCAN", "starting_structure": "a measured one from the Crystallography Open Database"}, "ground_state": {"method": "r²SCAN", "program": "dft", "energy_above_hull_meV_per_atom": 0, "magnetic_order": "none"}, "notes_on_the_results": {"notes": ["The conductivity would be 17% higher without four-phonon scattering, and unchanged in the relaxation-time approximation.", "Our own correction for the longest sound waves, which phono3py's mesh samples poorly, gives 5% of the conductivity.", "The grains' walls are taken to scatter every phonon. The conductivity in grains includes 0.13 W/(m K) of tunnelling, which was calculated again with the walls' scattering added to the modes' widths.", "Tunnelling isn't calculated again for the mean values without four-phonon scattering and with one isotope of each element, but is held at 0.13 W/(m K).", "By the fitted force constants, the lowest optical mode at Γ is 141 cm⁻¹, with 80% of its kinetic energy on Ni and 18% on Sn; and the lowest mode of the waves that double the cell, at X, is 66 cm⁻¹, moving the atoms mostly along the wavevector, with 62% of its kinetic energy on Th and 38% on Sn. A mode can be low because its atoms are heavy, so these shares needn't show which atom is held most loosely.", "A separate calculation of its harmonic spectrum, by frozen waves, found no imaginary mode at its own wavevectors.", "The remaining notes are on the crystal's structure and ground state.", "Learned potentials relaxed some other structures of this formula and put them higher, and DFT didn't calculate them, so one may still be lower."]}, "run_times": {"this_property": ["Drawing of randomly displaced supercells: 1 s on 4 vCPUs (Intel Xeon).", "r²SCAN single point, 53 runs: from 33 s (21 atoms, 54 k-points) to 20 min (30 atoms, 80 k-points) on 4 vCPUs, summing to 86 min.", "r²SCAN single point, 29 runs: from 9 s (24 atoms, 3×3×3 k-mesh) to 44 s (21 atoms, 72 k-points) on 16 vCPUs, summing to 11 min.", "r²SCAN DFPT permittivity and Born charges with their ground state (3 atoms, 8×8×8 k-mesh, 12×12×12 k-mesh for the density and further k-points of its own for the field's response): 47 s on 4 vCPUs (Intel Xeon 6975P-C).", "phono3py and FourPhonon, phonon Boltzmann transport with three-phonon scattering and randomly sampled four-phonon processes, after a fit of force constants to given forces (3 atoms, 4,913 three-phonon q-points): 97 s on 16 vCPUs (AMD EPYC).", "Together these used 9.1 vCPU-hours."]}}